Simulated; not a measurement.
{"formula": "Cs3Rb2InCl6", "space_group": "C2/m", "property": "spin–orbit splittings at the band edges", "method": {"name": "r²SCAN with spin–orbit coupling", "program": "dft", "known_error": "In our tests on 11 semiconductors with no atom heavier than tellurium, r²SCAN's split-off energies were typically 5% under the measured ones (in Carrier and Wei, arXiv:cond-mat/0403409), while its gaps are usually too narrow, and its spin splittings have had only one test against measurement (Sakano et al., arXiv:1205.3005)."}, "notes": ["The bands, and so the gap, were made self-consistent with spin–orbit coupling, with no atom moved.", "The crystal has an inversion, which with time reversal keeps every level twofold, so no band's spins are split.", "Coordinates of k are in the reciprocal axes of the conventional cell.", "The remaining notes are on the crystal's structure and ground state.", "The gap of a halide in r²SCAN+rVV10 is typically 25 to 35% too narrow, by our tests."], "structure": {"cell": {"a": 20.636, "b": 4.73, "c": 9.473, "beta": 103.49}, "sites": [["Cs", "2a", 0, 0, 0], ["Cs", "4i", 0.3338, 0, 0.6636], ["Rb", "4i", 0.334, 0, 0.1666], ["In", "2c", 0, 0, 0.5], ["Cl", "4i", 0.1608, 0, 0.5934], ["Cl", "4i", 0.1704, 0, 0.076], ["Cl", "4i", 0.4964, 0, 0.2642]], "relaxed_in": "r²SCAN+rVV10", "starting_structure": "a calculated one from the Alexandria database"}, "values": {"r²SCAN_gap_without_the_coupling_eV": 3.66, "r²SCAN_gap_with_the_coupling_eV": 3.64, "valence_top_at": "zone-boundary point k = (0.5, 0.5, −0.5)", "conduction_bottom_at": "zone-boundary point k = (1, 0, −0.5)", "valence_spin_splitting_meV": 0, "valence_spin_splitting_coefficient_α_eV_Å": 0, "conduction_spin_splitting_meV": 0, "conduction_spin_splitting_coefficient_α_eV_Å": 0}, "ground_state": {"method": "r²SCAN+rVV10", "program": "dft", "energy_above_hull_meV_per_atom": 61, "magnetic_order": "none"}, "notes_on_the_results": {"notes": ["Without the coupling, neither edge is a threefold level that lies clear of the other bands, so no split-off energy is given."]}, "run_times": {"this_property": ["r²SCAN single point, 2 runs (12 atoms): 13 s (24 k-points) and 31 s (96 k-points) on 4 vCPUs (Intel Xeon).", "r²SCAN single point with band energies, 2 runs (12 atoms, 24 k-points): 9 s (bands at 44 k-points) and 16 s (bands at 75 k-points) on 16 vCPUs (Intel Xeon).", "r²SCAN single point with band energies (12 atoms, 24 k-points, bands at 15 k-points): 17 s on 4 vCPUs (Intel Xeon).", "r²SCAN+SOC single point with band energies (12 atoms, 24 k-points, with a search for the band edges over many further k-points): 23 s on 16 vCPUs (Intel Xeon).", "Together these used 17 vCPU-minutes."]}}